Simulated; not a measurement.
{"defect": "a dangling bond on Ge, backed by two Si and one Ge", "passivant": "P in place of the Ge", "place": "1.4 Å into the Si₀.₂₅Ge₀.₇₅ from interface 1, relaxed Si₀.₂₅Ge₀.₇₅(001) under SiO₂", "stack": "SiO₂ on relaxed Si₀.₂₅Ge₀.₇₅(001)", "series": ["one dangling bond's passivants (at H107, a dangling bond on Ge, backed by two Si and one Ge) in a stack of SiO₂ on relaxed Si₀.₂₅Ge₀.₇₅(001), by the passivant", "P in place of the Ge on the dangling bonds in a stack of SiO₂ on relaxed Si₀.₂₅Ge₀.₇₅(001)"], "model": "The clean cell has 212 atoms and is 11.2 × 11.2 Å in the plane. It repeats 18 Å of Si₀.₂₅Ge₀.₇₅ and 12 Å of amorphous SiO₂, with no vacuum. In the plane the Si₀.₂₅Ge₀.₇₅ has r²SCAN's lattice constant (a = 5.611 Å). The alloy is ordered, but its atoms that bond to the film's anions are all Si, and those that bear H are Ge. Its band edges are those of a 16-atom cell of another order, which in r²SCAN lay within 0.06 eV (about 10% of the gap) of the mean of six random 64-atom ones. The film is one small, fully bonded network of about 2.2 g/cm³, which stands in for the glass. The channel's atoms with one, two and three bonds to O number 5, 2 and 1 at interface 1, and 4, 3 and 2 at interface 2. The cell has the bonds of a model of SiO₂ on relaxed Si₀.₅Ge₀.₅(001). That is one of 48 networks that were annealed by switching bonds under a model of springs, with four H atoms on chosen sorts of site. The learned potential PET-MAD relaxed the lowest, and r²SCAN chose among eight for a low energy, a clean gap, a small field in the channel and a usual density. The cell was aged until 47 anneals and pushes with PET-MAD proposed nothing that r²SCAN put 0.01 eV lower. r²SCAN then relaxed its atoms and its period. A real interface has many local structures, and this is only one. The alloy's order has two planes of pure Ge and two of half Ge in turn, which a trend with depth will follow.", "method": "Plane-wave PAW DFT in our DFT code, with waves that fade out about a cutoff of 510 eV and end at 561, the one k-point (¼, ¼, ¼) and 0.01 eV of Gaussian smearing. The meta-GGA r²SCAN and the screened hybrid HSE06 each relaxed all the atoms, at a fixed lattice. The learned potential PET-MAD, which knows no charge, relaxed 12 starts of the bare defect and 15 with the passivant, and proposed their forms. Rough neutral single points, and then the relaxed states' orbitals, suggested which charges could be stable with the Fermi level between about -1.6 and 2.5 eV on HSE06's scale below. No charge past ±4 was tried, nor past ±2 in a cell that differs from the clean one only by an O atom or an added H. r²SCAN relaxed the likeliest forms, and any that were built by rule, with the charge +1, 0 or −1 when bare and 0, −1 or −2 with the passivant. HSE06 relaxed the lowest of them, and further starts. Each charge's lowest state was then solved again with a free spin and a search for lower electronic states. A charge counts only if it stays at the defect, and its periodic images are removed by this study's own solution of Komsa and Pasquarello's model for layered dielectrics. The single points are only of the charges that HSE06 holds. So small a cell can't show a shallow level. A layer's band edges are calculated apart, in the same functional on a k-mesh, and lined up by the potential at its inner atoms. They are the bulk material's, and lack a thin layer's confinement, though a monolayer's are those of the lone sheet. A crystal's have r²SCAN's shift from spin–orbit coupling, which nothing else has, and a glass's lie in the tails of its bands. No energy has vibrations or temperature.", "known_errors": "Against 10 measured activation energies of H₂'s reaction with dangling bonds and of the H's loss, with zero-point terms, HSE06 was 0.35 eV off on average (16% of their size). That missed our marks, but beat predicting no change between like cases. The others' mean misses were: HISS 0.36 eV (17%), r²SCAN 0.39 eV (18%). At the Si and Ge of a channel, its barriers counted from H₂ in the gas were on average 0.33 eV too low (21%), and its energies to free an H atom 0.48 eV too high (18%). Some of the measured barriers count from H₂ dissolved in the oxide, which could move that first error by 0.1 eV (6%) either way. Those are all in Si, SiGe, SiC or SiO₂, and no other material's, passivant's or step's energy was checked. r²SCAN's anharmonic X–H stretches were on average 2.6% from 12 measured ones, some of them on free surfaces. That failed our check, as it did no better between like cases than predicting no change. Against 10 measured levels of dangling bonds at Si and SiC under SiO₂, HSE06 was 0.58 eV off on average (28% of the gap). That failed our check, as it did no better between like cases than predicting no change. On Si its +1/0 levels were on average 0.31 eV too low (28%), and its 0/−1 levels 0.13 eV too high (12%). On SiC those of a C adatom over a second-layer C, which may not be the measured centre, were 2.01 eV too high (62%). Against 46 measured levels of main-group defects in bulk crystals, placed in the middle of such stacks' channels, HSE06 gave a value for 43, and was 0.13 eV off on average (7% of the gap). That missed our marks, but beat predicting no change between like cases. Against 24 measured levels of transition metals placed likewise, HSE06 was 0.18 eV off on average (13% of the gap). That passed our check. Against 9 measured levels in insulators, which are less surely assigned, HSE06 gave a value for 7, and was 0.54 eV off on average (8% of the insulator's calculated gap), mostly too low. That missed our marks, but beat predicting no change between like cases. Against 36 measured valence offsets at insulators, HSE06 was 0.73 eV off on average (36% of their size), mostly too low. That missed our marks, but beat predicting no change between like cases. HSE06's isotropic hyperfine couplings were a median of 22% from 9 measured ones. That missed our marks, but beat predicting no change between like cases. This stack's HSE06 barrier for electrons from Si₀.₂₅Ge₀.₇₅ into amorphous SiO₂, as a mean over its interfaces, is 0.81 eV (26%) under one laboratory's measurement. A 4×4 k-mesh moved r²SCAN's formation energies of seven defects by up to 0.03 eV (about 1%) in a stack on Si that is 12 Å wide, and a Si vacancy's by 0.18 eV (about 5%) in one of 11 Å. The search for forms had one round unless the method says two, and it can miss a lower one, above all in a glass. After one round, a harder search put some charge over 0.1 eV lower in r²SCAN in 18 of 70 random defects, by 0.55 eV on average (19% of those formation energies) and up to 1.3. After two, a third round did so in 8 of 50 others, by 0.47 eV on average (23% of those formation energies) and up to 1.0. A state with fewer than two unpaired electrons had our DFT code's light search for lower electronic states, and its standard one lowered none of 180 such states. In 139 defects, VASP's r²SCAN levels on the same structures differed by 0.02 eV on average (0.8% of the first layer's HSE06 gap). In 73 cases drawn at random, a wider search from another seed found a passivated form over 0.1 eV lower in r²SCAN for 21, by up to 3.44 eV (74% of its binding energy). In 69 cases, VASP's r²SCAN binding energy on the same structures differed by 0.03 eV on average (0.5%).", "notes": ["Bare: At a level outside the gap of Si₀.₂₅Ge₀.₇₅, one of the two charges would in time give its carrier to those bands. It stays at the defect here, since this thin cell's gap is wider or its own atoms hold it.", "With the passivant: Other charges were tried only in r²SCAN, which gave none that HSE06 took up. This cell can't show a shallow level."], "conventions": "Edges, levels and orbitals count from each functional's own valence edge of Si₀.₂₅Ge₀.₇₅, where that layer comes nearest to the bare defect. A built-in field makes that edge vary with depth, which moves any energy that changes the charge. A binding energy is what it takes to remove the passivant, and a reaction energy is negative where passivation gives energy off. A solid element has its r²SCAN structure, a dense k-mesh, and no spin unless it's Cr, Mn, Fe, Co or Ni. An energy at an edge or at mid-gap has the Fermi level there in Si₀.₂₅Ge₀.₇₅, and each defect in its lowest held charge. Atoms keep their numbers in the clean stack, added ones follow those, and z runs across the layers. Each near atom is at its periodic image nearest the defect, so a bond may cross the cell's edge. An IAO charge is an atom's charge in our DFT code's intrinsic atomic orbitals.", "band_edges_eV": {"HSE06": {"Si₀.₂₅Ge₀.₇₅": {"valence": 0.0, "conduction": 0.83}, "amorphous SiO₂": {"valence": -4.36, "conduction": 3.12}}, "HISS": {"Si₀.₂₅Ge₀.₇₅": {"valence": 0.0, "conduction": 1.11}, "amorphous SiO₂": {"valence": -4.92, "conduction": 3.62}}, "TASK": {"Si₀.₂₅Ge₀.₇₅": {"valence": 0.0, "conduction": 0.82}, "amorphous SiO₂": {"valence": -4.1, "conduction": 4.4}}, "r²SCAN": {"Si₀.₂₅Ge₀.₇₅": {"valence": 0.0, "conduction": 0.48}, "amorphous SiO₂": {"valence": -3.72, "conduction": 2.64}}, "G₀W₀ from HSE06, in the bulk crystal, on HSE06's scale, with no like correction to the defect's levels": {"known_error": "G₀W₀'s edges aren't shown to be better than the hybrids'. It has no vertex terms or vibrations, its gap of Si is 1.41 eV, or 26% over the 1.12 measured at room temperature, and a start from r²SCAN made seven crystals' gaps 6 to 15% narrower.", "Si₀.₂₅Ge₀.₇₅": {"valence": -0.53, "conduction": 0.48}}}, "reaction_energy_at_mid-gap_eV": {"exchanging atoms with black P and Ge": {"HSE06": -1.06, "HISS": -1.08, "r²SCAN": -1.02}}, "effect on the gap of Si₀.₂₅Ge₀.₇₅": {"bare, it has a deep level in the gap; with the passivant, it is neutral across the gap": ["HSE06", "HISS", "r²SCAN"]}, "lowest_held_charges_as_the_Fermi_level_rises_through_that_gap": {"bare": {"HSE06": ["0", "−1"], "HISS": ["+1", "0", "−1"], "TASK": ["0", "−1"], "r²SCAN": ["0", "−1"]}, "passivated": {"HSE06": ["0"], "HISS": ["0"], "r²SCAN": ["0"]}}, "charge_transition_levels_eV": {"bare": {"+1/0": {"HSE06": -0.04, "HISS": 0.05, "TASK": -0.32, "r²SCAN": -0.28}, "0/−1": {"HSE06": 0.51, "HISS": 0.78, "TASK": 0.41, "r²SCAN": 0.29}}, "passivated": "No deep level was found."}, "agreement_of_the_functionals": {"all_give_the_reaction_with_the_elements_one_sign": true, "all_give_one_effect_on_the_gap": true}, "bare_at_mid-gap_in_HSE06": [{"charge": "0", "net_spin_moment_mu_B": 1, "atoms": [{"atom": "Ge100", "bonds_angstrom": {"Si92": 2.375, "Si97": 2.433, "Ge93": 2.45}, "bond_angles_degrees": [102.0, 108.6, 120.0], "iao_charge": -0.05, "iao_charge_in_the_clean_stack": 0.01}], "largest_move_of_a_host_atom_angstrom": {"within 5 Å": 0.08, "beyond": 0.05}, "hirshfeld_spins": {"Ge100": 0.53}, "hyperfine_couplings_MHz": [{"atom": "Ge100", "isotope": "Ge-73", "isotropic": -133.5, "principal_values": [-187.8, -106.5, -106.4]}, {"atom": "Si97", "isotope": "Si-29", "isotropic": -15.4, "principal_values": [-23.1, -11.9, -11.0]}, {"atom": "Ge83", "isotope": "Ge-73", "isotropic": -17.0, "principal_values": [-19.3, -16.0, -15.5]}, {"atom": "Ge82", "isotope": "Ge-73", "isotropic": -14.9, "principal_values": [-16.7, -14.4, -13.7]}], "localised_orbitals": [{"eV": -0.35, "spin": "up", "filling": 1.0, "share_on_the_near_atoms": 0.7, "largest_shares": {"Ge100": 0.37, "Si92": 0.06, "Ge93": 0.06}}, {"eV": 0.93, "spin": "down", "filling": 0.0, "share_on_the_near_atoms": 0.67, "largest_shares": {"Ge100": 0.34, "Si92": 0.06}}], "included_correction_for_periodic_images_eV": 0.0}], "passivated_in_HSE06": [{"charge": "0", "net_spin_moment_mu_B": 0, "atoms": [{"atom": "P213", "bonds_angstrom": {"Si92": 2.271, "Si97": 2.323, "Ge93": 2.394}, "bond_angles_degrees": [98.8, 105.0, 114.3], "iao_charge": -0.23}], "new_bonds_angstrom": {"Si92–P213": 2.27, "Ge93–P213": 2.39, "Si97–P213": 2.32}, "largest_move_of_a_host_atom_angstrom": {"within 5 Å": 0.17, "beyond": 0.1}, "included_correction_for_periodic_images_eV": 0.0, "near_atoms_angstrom": {"P213": [0.0, 0.0, 0.0], "Si92": [-1.09, -1.61, -1.18], "Si97": [-1.66, 1.63, -0.02], "Ge93": [1.85, 0.99, -1.15], "O195": [-1.89, 1.63, 1.63], "O183": [0.57, 2.51, 1.89], "O201": [2.68, -1.82, 1.32], "Ge82": [0.53, 2.48, -2.59], "O156": [1.36, -0.68, 3.32], "Ge83": [-2.42, -0.39, -2.73], "Si117": [-0.88, 2.46, 2.59], "Si99": [-2.93, -2.48, 0.15], "Si90": [-0.89, 3.7, -1.08], "Ge84": [0.34, -3.11, -2.45], "Ge89": [-3.68, 0.98, -1.16], "Si101": [3.37, 2.38, 0.2], "Ge87": [3.26, -0.45, -2.53]}}], "charges_tried_and_not_held_with_the_passivant": {"r²SCAN": {"−1": "an electron lay in the stack's own empty states, wholly or in part", "−2": "an electron lay in the stack's own empty states, wholly or in part"}}, "run_times": ["r²SCAN relaxation in our DFT code, 10 runs (211 to 212 atoms): 55 to 170 s each on 16 vCPUs (AMD EPYC).", "search of the defect's forms with the learned potential PET-MAD, 2 runs (211 atoms): 108 to 165 s each on 16 vCPUs (AMD EPYC, Intel Xeon).", "r²SCAN single point with a search for lower states in our DFT code, 4 runs (211 to 212 atoms): 116 to 162 s each on 16 vCPUs (AMD EPYC).", "r²SCAN rough single points on the proposed forms in our DFT code, 3 runs (211 atoms): 26 to 110 s each on 16 vCPUs (AMD EPYC, Intel Xeon).", "HSE06 relaxation in our DFT code (212 atoms): 328 s on 16 vCPUs (AMD EPYC).", "HSE06 single point with a search for lower states in our DFT code, 4 runs (211 to 212 atoms): 37 to 40 s each on one H200.", "HSE06 relaxation in our DFT code, 3 runs (211 atoms): 20 s each on one H200.", "HISS single point with a search for lower states in our DFT code, 3 runs (211 atoms): 56 to 77 s each on one H200.", "HISS single point with a search for lower states in our DFT code, 2 runs (211 to 212 atoms): 56 to 64 s each on one H100.", "TASK single point with a search for lower states in our DFT code, 4 runs (211 to 212 atoms): 139 to 318 s each on 16 vCPUs (AMD EPYC).", "r²SCAN relaxation in our DFT code, 4 runs (211 atoms): 12 to 18 s each on one H100.", "r²SCAN single point with a search for lower states in our DFT code (211 atoms): 12 s on one H100.", "HSE06 relaxation in our DFT code (211 atoms): 16 s on one H100.", "HSE06 single point with a search for lower states in our DFT code (211 atoms): 38 s on one H100."]}